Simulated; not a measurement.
{"formula": "InGa2Al2", "space_group": "C2/m", "property": "plasma frequency and Fermi velocity", "method": {"name": "r²SCAN", "program": "The DFT code and BoltzTraP2 26.3.1", "known_error": "In our tests on 28 metals, its plasma frequencies missed the measured ones by 13% in the median and were mostly too high, most of all in the magnets Fe and FeSn, at 1.7 and 2.6 times the measured."}, "notes": ["BoltzTraP2 interpolated the bands from 1642 irreducible k-points. The sums over the Fermi surface are at 300 K, without spin–orbit coupling. The plasma frequency is Drude's, unscreened. All electrons are taken to have one mean free path λ, which isn't calculated. Correlations that make electrons heavier are left out."], "values": {"plasma_frequency_eV": 6.35, "rms_fermi_velocity_1e5_m_per_s": 9.72, "resistivity_times_mean_free_path_1e-16_ohm_m2": 12.8, "lowest_plasma_frequency_eV": 5.12, "highest_plasma_frequency_eV": 7.85, "resistivity_times_mean_free_path_along_best_axis_1e-16_ohm_m2": 9.47, "resistivity_times_mean_free_path_along_worst_axis_1e-16_ohm_m2": 17.4}, "structure": {"cell": {"a": 5.783, "b": 6.331, "c": 6.145, "beta": 117.33}, "sites": [["In", "2a", 0, 0, 0], ["Ga", "4i", 0.4318, 0, 0.7773], ["Al", "4h", 0, 0.2204, 0.5]], "relaxed_in": "r²SCAN", "starting_structure": "a calculated one from the Alexandria database"}, "ground_state": {"method": "r²SCAN", "program": "dft", "energy_above_hull_meV_per_atom": 67, "magnetic_order": "none"}, "notes_on_the_results": {"notes": ["The plasma frequency is 7.85 eV at 12° from a, 5.77 along b and 5.12 at 12° from the normal to the ab plane, with a root mean square of 6.35. On their own k-mesh, these sums have 0.33 states per eV and atom at the Fermi level.", "The resistivity times λ is 9.47 × 10⁻¹⁶ Ω m² at 13° from a, 14.1 along b and 17.4 at 13° from the normal to the ab plane, with a harmonic mean of 12.8."]}, "run_times": {"this_property": ["r²SCAN single point with band energies (5 atoms, 567 k-points, bands at 222 k-points): 14 s on 4 vCPUs (AMD EPYC).", "r²SCAN single point with band energies, 4 runs (5 atoms, 567 k-points): from 7 s (bands at 320 k-points) to 12 s (bands at 1,642 k-points) on 16 vCPUs (AMD EPYC), summing to 36 s.", "BoltzTraP2, band interpolation and Boltzmann transport, 3 runs (5 atoms, 5 bands): from 8 s (222 irreducible k-points) to 15 s (1,642 irreducible k-points) on 4 vCPUs (AMD EPYC), summing to 32 s.", "Together these used 13 vCPU-minutes."]}}